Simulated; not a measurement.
{"material": "amorphous SiO₂/largely crystalline HfO₂ with an oxide layer of 50% Al and 50% Ho, at 10.9×10¹⁴ cations/cm²", "family": "thinner and thicker dipole layers between amorphous silica and largely crystalline hafnia", "design": {"dopant": "Al", "codopant": "Ho", "share": 50, "cations": 12}, "added_cations_1e14_per_cm2": {"Al": 5.44, "Ho": 5.44}, "method": "Learned potentials made this structure. NEP89 quenched the two films, and PET-MAD relaxed them, and then, with every mass set to 25 u, melted the middle of the stack at 5000 K, held it at 3200 K for 4.5 ps, cooled it to 1400 K in 9 ps and then to 100 K, and relaxed it. r²SCAN in our DFT code at 500 eV (PAW, Γ point, dipole correction) then relaxed it for up to 12 steps, towards 0.12 eV/Å. Atoms tagged 0 stayed where the potentials put them, and those tagged 2 moved as one body. The undoped stacks' and crystalline oxides' values were calculated beforehand in our DFT code, with the same PAW files. A threshold shift is the vacuum step of a blank, which is the same stack with a layer of HfO₂, less this stack's. The learned potential is poor for open 4f shells, so it melted Y in place of Ho, and only the DFT relaxation tells the two apart. There Ho is trivalent, with its 4f electrons held in the core, so their levels are left out of the gap. The blank's layer has as many cations as this one. What HSE06 adds to the blank is taken from a blank with eight. No cell was tested for whether bonds still join the silica to the hafnia.", "check_against_measurements": "At this dose the method failed its check. With La, Al and Y, mean shifts from the blank were 0.37 V off, where predicting no shift gives 0.29, though the three came out in the measured order. From the stack with no layer, which wasn't the check's zero, they were 0.20 V off. The measured values were interpolated or scaled from other doses, and the other elements and quantities are unchecked at this one. Measured with Al alone, in other stacks: +40 mV for each 10¹⁴/cm² (Suarez-Segovia et al., IEEE Electron Device Letters), and +0.12 V for 0.56 nm of its oxide (Zheng et al., IEEE Transactions on Electron Devices, 2022). No measured shift was compared for Ho.", "limits": "There is no silicon channel, gate metal or fixed charge, and the layer was put at the interface by hand. The potentials have no explicit long-range electrostatics. PET-MAD's energies favour large dipoles more than r²SCAN's do, so it probably exaggerates differences between layers. The slab's free faces can set its gap. The melt's height is fixed by an assumed volume for each oxide, which the added thickness mostly repeats.", "note": "This is one small glass. Its step scatters from glass to glass by 0.6 to 1.2 V, depending on the layer, so only the mean of many is a prediction. A state's shares are as our DFT code divides it among the atoms, and another division would give other shares.", "caution": "Some of these results are doubtful; see the notes after them.", "zero_of_the_shifts": "The blank only adds HfO₂ to HfO₂, which should shift nothing, yet its vacuum step lies 0.41 ± 0.05 V from that of the stack with no layer, for an unknown cause. So the zero of these shifts is unsure by about that much, and those from the blank were mostly more negative than the measured ones. This layer's mean shift is negative from the blank and positive from the stack with no layer, so the calculation doesn't show which way it moves a threshold.", "threshold_shift_of_all_cells_V": {"mean": -0.282, "standard_error": 0.087, "cells": 128, "mean_from_the_stack_with_no_layer": 0.128}, "r2SCAN": {"vacuum_step_hafnia_less_silica_eV": -1.434, "slab_gap_eV": 4.129, "highest_filled_state_shares": {"O": 0.96, "Si": 0.02, "Hf": 0.0, "Ho": 0.02, "Al": 0.0}, "lowest_empty_state_shares": {"O": 0.4, "Si": 0.0, "Hf": 0.59, "Ho": 0.0, "Al": 0.0}, "threshold_shift_V": 0.322, "largest_force_left_eV_per_angstrom": 0.091, "dopants": {"Al": {"effective_coordination_number": 4.19, "oxygen_bond_angstrom": 1.794, "share_of_its_oxygens_on_Si": 0.18, "share_of_its_oxygens_on_Hf": 0.55}, "Ho": {"effective_coordination_number": 5.32, "oxygen_bond_angstrom": 2.252, "share_of_its_oxygens_on_Si": 0.44, "share_of_its_oxygens_on_Hf": 0.44}}, "Si_O_Si_bridges": 41, "oxygens_on_one_Si": 14, "O_O_bonds": 0}, "structure_from_the_learned_potentials": {"cell_angstrom": [10.5, 10.5, 30.0], "elements": "O O O Si O Si Si Si O O O O O O Si O Si Si O O O O O O Si O Si O O Si Si Si O Si O O O Si Si O O O O O O O O Si O O O Si O Si O O O O O O Si O Si O Si O Si O Si O Si O O O O O O O Hf O O O O O O Hf Hf Hf O Hf O Hf O O Hf O O O O O O O O O O Hf O O Hf O O O O Hf O Hf Hf O O O O Hf O Hf O O Hf O O O Hf Hf O O Hf Hf Hf Hf O Hf Hf O O Hf Ho Al O Al O O O Ho O O O O Al Ho Ho O O O Al Al O O Ho O O O Ho O O Al", "tags": "101000111111111001111000110001010101111100111011101011100000001001110000112112112122122211111222121211211222112211112222212112211111212222212221111111111111111111111111111111", "positions_angstrom": [[5.098, 6.9, 11.727], [4.009, 0.845, 5.742], [1.354, 1.561, 11.983], [4.506, 9.771, 5.857], [3.148, 3.468, 6.209], [2.521, 4.906, 6.805], [3.582, 4.846, 9.712], [8.952, 2.994, 9.265], [3.469, 0.686, 15.963], [9.162, 7.606, 13.909], [8.867, 7.209, 16.449], [7.638, 9.077, 12.241], [2.661, 5.668, 10.769], [9.669, 2.364, 13.147], [4.239, 2.004, 16.474], [4.399, 2.02, 8.102], [7.486, 9.611, 6.048], [4.028, 2.016, 9.685], [3.582, 0.608, 13.02], [3.218, 0.757, 10.275], [7.328, 7.085, 10.571], [7.993, 0.663, 5.907], [10.472, 0.589, 6.291], [8.596, 8.468, 5.634], [7.483, 8.727, 10.667], [6.427, 3.534, 12.562], [9.773, 7.464, 6.19], [3.448, 8.718, 5.145], [9.188, 4.302, 8.319], [2.586, 0.504, 11.756], [3.411, 1.947, 6.804], [9.328, 6.502, 15.096], [0.634, 7.739, 5.3], [0.187, 2.715, 11.931], [2.069, 1.305, 7.462], [2.189, 9.415, 11.68], [10.266, 9.162, 12.307], [8.926, 9.059, 13.221], [1.911, 5.448, 12.191], [7.58, 3.348, 10.03], [2.666, 6.396, 6.097], [0.243, 10.16, 8.687], [8.816, 9.047, 9.836], [3.128, 3.328, 9.993], [2.988, 6.371, 16.027], [9.349, 5.873, 6.117], [6.23, 9.53, 9.933], [0.98, 8.374, 11.603], [0.642, 7.914, 10.107], [8.902, 1.745, 8.185], [5.342, 2.183, 10.527], [9.834, 4.478, 6.83], [5.171, 5.144, 9.965], [6.717, 2.62, 11.198], [10.077, 2.738, 10.413], [1.863, 9.152, 6.986], [10.144, 7.732, 7.766], [6.03, 9.548, 5.275], [9.42, 3.087, 6.025], [0.948, 4.583, 6.979], [9.185, 1.55, 6.585], [3.348, 5.159, 8.163], [5.77, 6.658, 10.271], [7.209, 9.273, 7.611], [2.166, 7.961, 5.871], [3.683, 3.329, 15.682], [10.169, 8.696, 9.068], [7.459, 1.312, 11.726], [1.078, 0.036, 7.347], [4.611, 9.432, 7.454], [5.838, 8.989, 8.409], [5.655, 7.423, 8.797], [0.6, 4.521, 21.166], [2.914, 5.167, 13.458], [1.684, 4.392, 24.802], [0.536, 3.198, 15.346], [8.363, 7.877, 21.127], [4.123, 0.883, 24.852], [9.74, 0.831, 19.237], [5.929, 4.406, 21.164], [1.719, 2.646, 22.845], [8.216, 1.947, 18.54], [1.683, 0.892, 24.799], [6.935, 7.887, 24.803], [0.559, 0.841, 21.142], [5.56, 4.387, 23.329], [0.312, 4.389, 23.327], [8.228, 6.136, 24.427], [3.014, 4.234, 20.468], [7.243, 2.565, 20.718], [3.786, 2.183, 18.056], [2.067, 6.125, 20.718], [6.403, 4.166, 17.436], [4.125, 4.385, 24.853], [5.56, 0.885, 23.33], [9.373, 0.888, 24.855], [5.771, 9.692, 19.248], [1.721, 9.637, 22.844], [0.64, 9.499, 19.306], [9.376, 4.387, 24.852], [0.411, 0.494, 17.341], [0.611, 7.868, 21.238], [9.692, 2.64, 23.037], [5.194, 7.748, 17.305], [8.612, 6.315, 19.138], [8.227, 9.635, 24.428], [9.697, 9.64, 23.039], [4.444, 2.635, 23.039], [7.206, 9.636, 20.742], [8.421, 4.206, 20.444], [6.97, 6.138, 22.843], [9.695, 6.138, 23.033], [3.143, 7.961, 20.812], [2.074, 4.483, 15.52], [5.844, 7.875, 21.12], [9.965, 4.589, 19.096], [8.226, 2.637, 24.429], [4.445, 9.634, 23.036], [6.971, 9.632, 22.846], [6.935, 4.389, 24.799], [1.685, 7.886, 24.796], [4.592, 0.835, 19.455], [1.721, 6.134, 22.84], [9.734, 7.917, 19.684], [8.389, 0.888, 20.9], [4.445, 6.135, 23.036], [0.309, 0.891, 23.329], [5.802, 0.797, 21.233], [3.054, 1.053, 20.725], [5.826, 2.436, 19.359], [2.002, 9.67, 20.78], [1.705, 2.701, 20.767], [9.377, 7.886, 24.849], [8.612, 9.527, 19.163], [0.312, 7.886, 23.324], [5.563, 7.885, 23.329], [2.976, 6.134, 24.425], [2.975, 2.637, 24.428], [4.125, 7.884, 24.853], [7.234, 6.055, 20.738], [2.976, 9.634, 24.427], [6.969, 2.636, 22.846], [6.932, 0.886, 24.799], [4.692, 7.902, 19.296], [5.246, 5.373, 13.199], [4.486, 7.368, 15.767], [3.734, 8.598, 14.75], [9.418, 3.847, 15.714], [1.512, 8.139, 17.082], [1.327, 7.009, 12.49], [8.818, 10.309, 14.244], [7.602, 1.718, 13.75], [5.692, 6.316, 15.061], [1.457, 10.0, 14.631], [9.199, 4.365, 17.362], [0.712, 6.367, 19.152], [1.612, 9.742, 17.786], [4.746, 4.315, 19.002], [0.032, 1.012, 15.205], [0.412, 6.013, 15.086], [0.323, 2.682, 19.3], [3.137, 9.77, 18.816], [3.229, 10.286, 14.514], [1.989, 6.471, 17.66], [5.956, 6.233, 19.19], [5.855, 1.758, 16.345], [7.053, 6.183, 17.063], [8.503, 5.114, 14.871], [8.427, 2.376, 15.768], [3.288, 6.353, 18.9], [1.627, 7.843, 14.818], [1.56, 4.761, 17.406], [0.828, 4.243, 12.162], [7.222, 2.605, 17.178]]}, "structure_after_r2SCAN": {"cell_angstrom": [10.5, 10.5, 30.0], "elements": "O O O Si O Si Si Si O O O O O O Si O Si Si O O O O O O Si O Si O O Si Si Si O Si O O O Si Si O O O O O O O O Si O O O Si O Si O O O O O O Si O Si O Si O Si O Si O Si O O O O O O O Hf O O O O O O Hf Hf Hf O Hf O Hf O O Hf O O O O O O O O O O Hf O O Hf O O O O Hf O Hf Hf O O O O Hf O Hf O O Hf O O O Hf Hf O O Hf Hf Hf Hf O Hf Hf O O Hf Ho Al O Al O O O Ho O O O O Al Ho Ho O O O Al Al O O Ho O O O Ho O O Al", "tags": "101000111111111001111000110001010101111100111011101011100000001001110000112112112122122211111222121211211222112211112222212112211111212222212221111111111111111111111111111111", "positions_angstrom": [[5.14, 6.822, 11.701], [4.009, 0.845, 5.742], [1.419, 1.618, 12.05], [4.506, 9.771, 5.857], [3.148, 3.468, 6.209], [2.521, 4.906, 6.805], [3.678, 4.863, 9.683], [9.008, 2.984, 9.26], [3.946, 0.92, 15.743], [9.65, 7.822, 13.788], [9.325, 7.421, 16.279], [7.795, 9.008, 12.242], [2.74, 5.767, 10.638], [9.761, 2.565, 13.084], [4.719, 2.283, 16.143], [4.399, 2.02, 8.102], [7.486, 9.611, 6.048], [4.101, 2.022, 9.685], [3.793, 0.824, 12.834], [3.174, 0.806, 10.185], [7.368, 7.052, 10.553], [7.993, 0.663, 5.907], [10.472, 0.589, 6.291], [8.596, 8.468, 5.634], [7.53, 8.69, 10.67], [6.504, 3.464, 12.552], [9.773, 7.464, 6.19], [3.448, 8.718, 5.145], [9.188, 4.302, 8.319], [2.674, 0.595, 11.71], [3.411, 1.947, 6.804], [9.813, 6.698, 14.946], [0.634, 7.739, 5.3], [0.292, 2.825, 11.862], [2.069, 1.305, 7.462], [2.367, 9.473, 11.711], [10.416, 9.39, 12.083], [9.154, 9.206, 13.095], [2.017, 5.56, 12.06], [7.668, 3.259, 10.092], [2.666, 6.396, 6.097], [0.243, 10.16, 8.687], [8.849, 8.983, 9.816], [3.275, 3.36, 10.079], [3.475, 6.545, 15.705], [9.349, 5.873, 6.117], [6.267, 9.496, 9.95], [1.119, 8.486, 11.503], [0.786, 7.974, 10.029], [8.902, 1.745, 8.185], [5.452, 2.033, 10.49], [9.834, 4.478, 6.83], [5.274, 5.115, 9.89], [6.793, 2.494, 11.224], [10.21, 2.762, 10.34], [1.863, 9.152, 6.986], [10.144, 7.732, 7.766], [6.03, 9.548, 5.275], [9.42, 3.087, 6.025], [0.948, 4.583, 6.979], [9.185, 1.55, 6.585], [3.348, 5.159, 8.163], [5.82, 6.635, 10.246], [7.209, 9.273, 7.611], [2.166, 7.961, 5.871], [4.167, 3.562, 15.278], [10.206, 8.691, 9.054], [7.535, 1.228, 11.835], [1.078, 0.036, 7.347], [4.611, 9.432, 7.454], [5.838, 8.989, 8.409], [5.655, 7.423, 8.797], [1.259, 4.787, 20.782], [3.076, 5.271, 13.275], [2.355, 4.654, 24.414], [0.952, 3.343, 15.064], [9.0, 8.154, 20.761], [4.794, 1.145, 24.464], [10.396, 1.093, 18.903], [6.567, 4.637, 20.744], [2.39, 2.907, 22.457], [8.836, 2.217, 18.288], [2.354, 1.154, 24.41], [7.607, 8.148, 24.415], [1.215, 1.098, 20.763], [6.232, 4.648, 22.941], [0.983, 4.651, 22.938], [8.9, 6.397, 24.038], [3.67, 4.497, 20.144], [7.915, 2.792, 20.306], [4.356, 2.526, 17.731], [2.709, 6.388, 20.354], [6.898, 4.406, 17.059], [4.797, 4.647, 24.465], [6.231, 1.146, 22.942], [10.044, 1.15, 24.466], [6.374, 9.946, 18.862], [2.392, 9.899, 22.456], [1.259, 9.777, 18.934], [10.047, 4.649, 24.464], [0.914, 0.739, 16.986], [1.262, 8.151, 20.861], [10.363, 2.902, 22.648], [5.73, 7.992, 16.925], [9.313, 6.538, 18.856], [8.898, 9.897, 24.04], [10.368, 9.902, 22.651], [5.115, 2.897, 22.651], [7.841, 9.896, 20.352], [9.072, 4.438, 20.096], [7.642, 6.4, 22.455], [10.366, 6.399, 22.645], [3.789, 8.231, 20.412], [2.444, 4.634, 15.295], [6.487, 8.133, 20.74], [10.642, 4.855, 18.689], [8.897, 2.899, 24.041], [5.116, 9.896, 22.648], [7.643, 9.893, 22.458], [7.606, 4.651, 24.411], [2.356, 8.148, 24.408], [5.206, 1.092, 19.068], [2.392, 6.396, 22.452], [10.36, 8.188, 19.317], [9.042, 1.125, 20.588], [5.117, 6.397, 22.648], [0.98, 1.152, 22.941], [6.437, 1.081, 20.821], [3.708, 1.328, 20.362], [6.518, 2.645, 18.855], [2.636, 9.937, 20.386], [2.36, 2.968, 20.384], [10.048, 8.147, 24.461], [9.227, 9.799, 18.798], [0.983, 8.148, 22.936], [6.235, 8.146, 22.941], [3.647, 6.396, 24.037], [3.646, 2.898, 24.04], [4.796, 8.146, 24.465], [7.916, 6.295, 20.353], [3.648, 9.895, 24.039], [7.64, 2.897, 22.458], [7.603, 1.148, 24.411], [5.327, 8.146, 18.933], [5.385, 5.289, 13.152], [4.95, 7.581, 15.436], [4.168, 8.827, 14.483], [9.817, 3.992, 15.416], [2.09, 8.368, 16.772], [1.458, 7.116, 12.382], [9.051, 10.464, 14.111], [7.728, 1.832, 13.825], [6.114, 6.47, 14.76], [1.847, 10.166, 14.514], [9.744, 4.58, 17.046], [1.365, 6.676, 18.808], [2.178, 10.017, 17.381], [5.396, 4.584, 18.738], [0.341, 1.176, 14.872], [0.884, 6.207, 14.955], [0.965, 2.923, 18.943], [3.722, 10.077, 18.425], [3.6, 10.493, 14.335], [2.578, 6.701, 17.351], [6.615, 6.497, 18.808], [6.339, 2.009, 15.95], [7.463, 6.407, 16.64], [8.951, 5.345, 14.658], [8.862, 2.526, 15.618], [3.934, 6.562, 18.535], [2.095, 8.019, 14.539], [2.055, 4.971, 17.198], [0.946, 4.348, 12.038], [7.661, 2.806, 17.024]]}, "notes_on_the_results": {"known_limit": "Where our DFT code holds a lanthanide's 4f shell in the core, it uses pslibrary's PAW files with an added f projector. That projector was set by agreement with VASP, so a repeat in VASP isn't wholly independent. "}, "run_times": ["melt and quench of 2 cells with the learned potential PET-MAD, 64 runs (174 atoms): 2,247 to 5,195 s each on 4 vCPUs (AMD EPYC, Intel Xeon).", "r²SCAN relaxation in our DFT code, 128 runs (174 atoms): 154 to 872 s each on 16 vCPUs (AMD EPYC, Intel Xeon).", "HSE06 single point in our DFT code, 4 runs (174 atoms): 819 to 1,365 s each on 16 vCPUs (AMD EPYC, Intel Xeon)."]}